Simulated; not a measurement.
{"formula": "Cu3PO4", "space_group": "P-3m1", "property": "lattice thermal conductivity", "of": {"temperature_K": 300}, "method": {"name": "the phonons' Boltzmann equation with three-phonon, four-phonon and isotope scattering, and wave-like tunnelling between branches, on forces from r²SCAN", "program": "The DFT code, phono3py 4.13 and FourPhonon 1.3, with our own scripts for the force constants", "known_error": "In our tests near 300 K, some in PBEsol, crystals that were too anharmonic for this method or had imaginary modes came out at 0.3 to 4 times the measured value."}, "notes": ["The crystal is taken as perfectly ordered, and any mixing of its elements on one kind of site, as in a solid solution, would usually lower the conductivity, and greatly if their masses differ widely.", "An element's sites are numbered in the order in which the structure lists them.", "Wavevectors q are in the reciprocal axes of the conventional cell.", "The remaining notes are on the crystal's structure and ground state.", "r²SCAN binds monovalent Cu in oxides too weakly against divalent Cu and the metal, by about 0.1 eV for each Cu atom in our test against measurement. So it makes Cu₂O unstable against CuO and Cu, though the real one is stable.", "r²SCAN puts Cu's and Ag's filled d levels too high, so such a compound's gap is typically 0.8 to 1.5 eV too narrow, and can close."], "caution": "Some of these results are doubtful; see the notes after them.", "values": {"conductivity_W_per_m_K": null}, "structure": {"cell": {"a": 6.308, "c": 5.272}, "sites": [["Cu", "6i", 0.1332, 0.8668, 0.2343], ["P", "2d", "1/3", "2/3", 0.8076], ["O", "2d", "1/3", "2/3", 0.0991], ["O", "6i", 0.2018, 0.7982, 0.6999]], "relaxed_in": "r²SCAN", "starting_structure": "a calculated one from the Open Quantum Materials Database"}, "ground_state": {"method": "r²SCAN", "program": "dft", "energy_above_hull_meV_per_atom": 98, "magnetic_order": "none"}, "notes_on_the_results": {"notes": ["The conductivity isn't settled, since at 300 K the calculated widths of its phonons are on average 36.2% of their frequencies, counting none as over 100%, and we trust this perturbation theory only up to 8%. Without four-phonon scattering, whose calculated rates are unsure once they are so high, the mean width would be 22.9%. The fitted force constants give no imaginary phonon.", "The solution itself came to 1.04 W/(m K), as a mean over directions. That and the figures below may be far off, and count as no values. In our tests, crystals that were too anharmonic mostly came out at 0.4 to 0.9 times their measured conductivities, but CuI at 4 times. The force constants were fitted to the forces in 84 randomly displaced supercells, with Born charges found by perturbation theory with r²SCAN.", "By direction, the solution came to 1.27 W/(m K) in the plane of a and b, and 0.58 along c.", "The heat capacity is 2.75 MJ/(m³ K). In displacements as large as classical thermal motion's, the cubic forces are 18% of the harmonic ones. The strongest bonds set that figure, which says little of a loosely held atom. Over all the modes, most of which carry little heat, the phonons' widths are on average 36.2% of their frequencies, and would be 22.9% without four-phonon scattering. Four-phonon collisions make 27% of the scattering of those that carry the heat.", "Half of the heat is carried by phonons below 251 cm⁻¹, and nine tenths below 350, in a spectrum that reaches 1082 and whose widest gap runs from 576 to 940. Half is carried by free paths of over 0.38 nm, in modes that hold 8.7% of the heat capacity. Half is carried by phonons that are faster than 2.6 km/s, and half by those that live longer than 0.11 ps. These medians follow whichever modes still carry the heat, so more scattering can raise them. Those figures are of the mean over directions. In the worst one, half of the heat is carried by modes that hold 2.0% of the heat capacity, and the carriers' velocities have a median component that way of 1.0 km/s, and their lifetimes a median of 0.18 ps. In the best, those are 4.9%, 2.2 km/s and 0.11 ps.", "By frequency, in steps of 100 cm⁻¹ from zero, the shares of the heat are 22, 23, 20, 28, 2 and 3%, with 2% above 600. By branch, counted from the lowest at each wavevector, the first 6 carry 2, 2, 3, 2, 8 and 1%, and the other 42 together 82%.", "These are the 8 modes with the largest shares of the heat on this mesh of 441 wavevectors, each with its number of equivalent wavevectors, its frequency, speed and lifetime, and their joint share: branch 5 at q = (1/7, 0, 0), ×6, 49 cm⁻¹, 4.3 km/s, 0.68 ps, 2.8%; branch 3 at q = (1/7, 0, 0), ×6, 22 cm⁻¹, 2.3 km/s, 1.4 ps, 1.7%; branch 5 at q = (0, 1/7, 1/9), ×6, 51 cm⁻¹, 4.2 km/s, 0.53 ps, 1.6%; branch 5 at q = (1/7, 0, 1/9), ×6, 52 cm⁻¹, 4.0 km/s, 0.41 ps, 1.1%; branch 5 at q = (0, 0, 1/9), ×2, 23 cm⁻¹, 3.2 km/s, 1.7 ps, 1.1%; branch 25 at q = (1/7, 1/7, 1/3), ×12, 292 cm⁻¹, 4.8 km/s, 0.10 ps, 0.6%; branch 25 at q = (1/7, 1/7, 4/9), ×12, 290 cm⁻¹, 4.8 km/s, 0.09 ps, 0.5%; branch 28 at q = (2/7, 1/7, 1/3), ×12, 314 cm⁻¹, 4.7 km/s, 0.09 ps, 0.5%. The modes nearest Γ also stand for the longer waves that the mesh misses, so their shares, and those of the lowest frequencies, depend on the mesh. The four-phonon rates are sampled at random, so the lifetime and share of a mode that is scattered mostly that way can be far off.", "It would be 16% higher without four-phonon scattering, the same with one isotope of each element, and 3% lower by relaxation times, which treat every collision as resisting the flow. Tunnelling between modes gives 73% of it, or 0.76 W/(m K), which is left out of the shares of the heat above. In grains of 100 nm, whose walls scatter every phonon, it is 1.04 W/(m K), or 100% as much. Of the heat in those grains, tunnelling aside, half is carried below 251 cm⁻¹ and nine tenths below 350, and the lowest three branches carry 7%. With the bulk crystal's tunnelling, the conductivity within such a grain is 1.27 W/(m K) along a, 1.27 along b and 0.58 along c. Tunnelling isn't calculated again for the mean values without four-phonon scattering, with one isotope of each element and in grains, but is held at 0.76 W/(m K).", "By the fitted force constants, the lowest optical mode at Γ is 11 cm⁻¹, with 87% of its kinetic energy on Cu and 11% on O (10% on O2); and the lowest mode of the waves that double the cell, at M, is 28 cm⁻¹, moving the atoms mostly along c, with 78% of its kinetic energy on Cu and 15% on O (11% on O2). Under 40 cm⁻¹ the fit can be off by tens of cm⁻¹, and can hide a weak instability.", "At 300 K its phonons are strongly damped. Heat then also shifts their frequencies, which is left out, and can change the value by a third or more. The widths and the four-phonon share may be too high, and the conductivity too low, since the crystal has stiff bonds, with phonons up to 1082 cm⁻¹, and where such bonds swing, as in a molecular ion, this method can overstate four-phonon scattering.", "In its harmonic spectrum, by frozen waves, a mode at Γ or on the zone's boundary is too soft, beside the calculation's noise, to be sure of its frequency or that it's real."]}, "run_times": {"this_property": ["Drawing of randomly displaced supercells: 2 s on 4 vCPUs (AMD EPYC).", "r²SCAN single point, 88 runs: from 11 s (48 atoms, 12 k-points) to 41 s (80 atoms, 12 k-points) on 16 vCPUs (AMD EPYC), summing to 33 min.", "r²SCAN DFPT permittivity and Born charges with their ground state (16 atoms, 150 k-points, further k-points of its own for the field's response): 31 s on 16 vCPUs (AMD EPYC).", "phono3py and FourPhonon, phonon Boltzmann transport with three-phonon scattering and randomly sampled four-phonon processes, after a fit of force constants to given forces (16 atoms, 441 three-phonon q-points): 2.4 min on 16 vCPUs (AMD EPYC).", "Together these used 9.6 vCPU-hours."]}}